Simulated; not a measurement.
{"formula": "Li9CrN5", "space_group": "P-1", "property": "spin–orbit splittings at the band edges", "method": {"name": "r²SCAN with spin–orbit coupling", "program": "dft", "known_error": "In our tests on 11 semiconductors with no atom heavier than tellurium, r²SCAN's split-off energies were typically 5% under the measured ones (in Carrier and Wei, arXiv:cond-mat/0403409), while its gaps are usually too narrow, and its spin splittings have had only one test against measurement (Sakano et al., arXiv:1205.3005)."}, "notes": ["The bands, and so the gap, were made self-consistent with spin–orbit coupling, with no atom moved.", "The crystal has an inversion, which with time reversal keeps every level twofold, so no band's spins are split.", "Coordinates of k are in the reciprocal axes of the conventional cell.", "The remaining notes are on the crystal's structure and ground state.", "The gap in r²SCAN is typically 20 to 30% too narrow, by our tests."], "structure": {"cell": {"a": 5.831, "b": 6.744, "c": 7.521, "alpha": 77.42, "beta": 74.62, "gamma": 73.63}, "sites": [["Li", "2i", 0.0465, 0.4798, 0.1434], ["Li", "2i", 0.0476, 0.9235, 0.1436], ["Li", "2i", 0.1272, 0.8543, 0.436], ["Li", "2i", 0.1035, 0.371, 0.4318], ["Li", "2i", 0.2561, 0.2606, 0.7051], ["Li", "2i", 0.3282, 0.1618, 0.0334], ["Li", "2i", 0.3552, 0.6394, 0.0716], ["Li", "2i", 0.414, 0.0559, 0.3563], ["Li", "2i", 0.4128, 0.5529, 0.3668], ["Cr", "2i", 0.2544, 0.7516, 0.7523], ["N", "2i", 0.0487, 0.1647, 0.2786], ["N", "2i", 0.0895, 0.6546, 0.3026], ["N", "2i", 0.3003, 0.4947, 0.872], ["N", "2i", 0.3139, 0.9197, 0.8775], ["N", "2i", 0.4561, 0.7589, 0.5351]], "relaxed_in": "r²SCAN", "starting_structure": "a calculated one from the Materials Project"}, "values": {"r²SCAN_gap_without_the_coupling_eV": 1.37, "r²SCAN_gap_with_the_coupling_eV": 1.37, "valence_top_at": "Γ", "conduction_bottom_at": "near k = (0.44, −0.12, 0.19)", "valence_spin_splitting_meV": 0, "valence_spin_splitting_coefficient_α_eV_Å": 0, "conduction_spin_splitting_meV": 0, "conduction_spin_splitting_coefficient_α_eV_Å": 0}, "ground_state": {"method": "r²SCAN", "program": "dft", "energy_above_hull_meV_per_atom": 4, "magnetic_order": "none"}, "notes_on_the_results": {"notes": ["Without the coupling, neither edge is a threefold level that lies clear of the other bands, so no split-off energy is given."]}, "run_times": {"this_property": ["r²SCAN+SOC single point with band energies (30 atoms, 36 k-points, with a search for the band edges over many further k-points): 21 s on 16 vCPUs (Intel Xeon)."]}}